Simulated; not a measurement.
{"material": "amorphous SiO₂/largely crystalline HfO₂ with an oxide layer of 50% Mg and 50% U", "family": "dipole layers between amorphous silica and largely crystalline hafnia", "design": {"dopant": "U", "codopant": "Mg", "share": 50}, "added_cations_1e14_per_cm2": {"Mg": 3.63, "U": 3.63}, "method": "Learned potentials made this structure. NEP89 quenched the two films, and PET-MAD relaxed them, and then, with every mass set to 25 u, melted the middle of the stack at 5000 K, held it at 3200 K for 4.5 ps, cooled it to 1400 K in 9 ps and then to 100 K, and relaxed it. r²SCAN at 500 eV (PAW, Γ point, dipole correction) then relaxed it for up to 12 steps, towards 0.12 eV/Å. Atoms tagged 0 stayed where the potentials put them, and those tagged 2 moved as one body. The undoped stacks' and crystalline oxides' values were calculated beforehand in the DFT code, with the same PAW files. A threshold shift is the vacuum step of a blank, which is the same stack with a layer of HfO₂, less this stack's.", "check_against_measurements": "This method missed its check: for six elements, differences between mean shifts were 0.32 V off, where 0.25 was allowed and predicting no change gives 0.44. That supports a large change's direction, and not its size. The other quantities are unchecked. No measured shift was compared for U.", "limits": "There is no silicon channel, gate metal or fixed charge, and the layer was put at the interface by hand. The potentials have no explicit long-range electrostatics. PET-MAD's energies favour large dipoles more than r²SCAN's do, so it probably exaggerates differences between layers. The slab's free faces can set its gap. The melt's height is fixed by an assumed volume for each oxide, which the added thickness mostly repeats.", "note": "This is one small glass. Its step scatters from glass to glass by 0.6 to 1.2 V, depending on the layer, so only the mean of many is a prediction. A state's shares are as the DFT code divides it among the atoms, and another division would give other shares.", "zero_of_the_shifts": "The blank only adds HfO₂ to HfO₂, which should shift nothing, yet its vacuum step lies 0.26 ± 0.05 V from that of the stack with no layer, for an unknown cause. So the zero of these shifts is unsure by about that much, and those from the blank were mostly more negative than the measured ones.", "threshold_shift_of_all_cells_V": {"mean": -0.366, "standard_error": 0.068, "cells": 126, "mean_from_the_stack_with_no_layer": -0.092}, "r2SCAN": {"vacuum_step_hafnia_less_silica_eV": -0.44, "slab_gap_eV": 0.949, "highest_filled_state_shares": {"Si": 0.0, "O": 0.94, "Hf": 0.05, "Mg": 0.01, "U": 0.01}, "lowest_empty_state_shares": {"Si": 0.0, "O": 0.09, "Hf": 0.0, "Mg": 0.0, "U": 0.91}, "threshold_shift_V": -1.1, "largest_force_left_eV_per_angstrom": 0.113, "dopants": {"Mg": {"effective_coordination_number": 4.34, "oxygen_bond_angstrom": 2.041, "share_of_its_oxygens_on_Si": 0.18, "share_of_its_oxygens_on_Hf": 0.65}, "U": {"effective_coordination_number": 3.79, "oxygen_bond_angstrom": 1.961, "share_of_its_oxygens_on_Si": 0.13, "share_of_its_oxygens_on_Hf": 0.47}}, "Si_O_Si_bridges": 44, "oxygens_on_one_Si": 8, "O_O_bonds": 0}, "structure_from_the_learned_potentials": {"cell_angstrom": [10.5, 10.5, 30.0], "elements": "Si O Si O O O O Si Si Si O Si Si O O O O O Si O O O Si Si O O Si O O Si Si O Si O O O O O Si O O Si O O O O O Si Si O O O O Si Si O O O O O O Si Si O O O O Si O Si O O O Hf Hf O Hf Hf O Hf Hf O O O O O O O O O Hf Hf Hf O O O O O O O Hf Hf Hf Hf O O O O Hf O O O Hf O O Hf O O O O O Hf O O O O O Hf O O O O Hf O Hf Hf Hf Hf O O O O O Hf O Mg Mg O O O O Mg U O O O U O O O O O O U Mg O U O", "tags": "111110010000110110011101010101100001001110000101001011000001110010111011222111211211211111222111121211121212111112122212112122121112111112111221111111111111111111111111", "positions_angstrom": [[6.373, 6.844, 9.949], [0.184, 10.497, 12.535], [1.757, 4.281, 10.907], [1.484, 3.162, 11.962], [7.248, 0.341, 10.119], [4.228, 0.771, 6.298], [3.615, 0.023, 8.653], [10.496, 6.758, 10.46], [8.544, 1.323, 6.414], [1.654, 8.799, 6.919], [7.317, 7.693, 6.396], [6.32, 3.353, 6.45], [7.961, 5.811, 12.146], [7.354, 3.022, 10.322], [10.498, 6.438, 8.84], [3.308, 4.849, 10.902], [10.115, 0.986, 17.54], [3.289, 8.769, 6.749], [4.272, 9.977, 7.268], [6.753, 8.331, 10.482], [10.422, 4.952, 13.704], [8.109, 9.676, 12.362], [1.027, 1.058, 6.13], [5.94, 2.995, 9.496], [3.034, 5.487, 8.315], [4.938, 1.997, 10.339], [7.544, 6.204, 7.038], [4.988, 7.334, 13.615], [8.376, 9.32, 8.279], [5.063, 1.433, 11.861], [7.652, 2.832, 11.923], [3.107, 3.1, 7.424], [0.102, 6.146, 7.26], [7.594, 2.522, 5.866], [7.888, 10.376, 5.998], [8.171, 4.24, 12.479], [9.104, 5.886, 6.731], [1.35, 9.315, 8.46], [0.466, 9.897, 11.008], [9.789, 0.046, 10.129], [0.446, 8.294, 10.852], [2.081, 4.222, 7.96], [1.308, 1.248, 7.735], [0.946, 4.78, 6.952], [2.177, 1.953, 5.352], [6.634, 5.881, 11.219], [8.712, 1.345, 8.059], [6.94, 9.712, 11.244], [7.343, 9.203, 6.999], [6.665, 4.953, 6.458], [6.22, 2.345, 12.57], [1.139, 9.95, 5.871], [5.556, 10.313, 11.888], [4.04, 5.438, 9.594], [8.544, 0.18, 9.183], [5.803, 9.532, 7.39], [6.145, 2.661, 7.929], [0.892, 7.412, 6.61], [7.179, 6.339, 8.617], [0.218, 9.019, 16.581], [1.447, 3.731, 9.373], [8.854, 6.762, 16.923], [2.012, 0.276, 8.847], [4.918, 3.121, 5.614], [0.958, 5.68, 11.124], [10.025, 1.533, 5.77], [1.741, 0.306, 10.464], [9.102, 0.287, 13.081], [5.282, 4.441, 9.366], [3.613, 2.255, 6.124], [4.767, 6.885, 9.694], [9.069, 6.545, 11.218], [2.068, 9.692, 22.8], [9.074, 8.021, 23.93], [0.335, 5.584, 22.322], [9.325, 7.128, 18.423], [9.08, 2.666, 21.692], [9.114, 9.99, 16.585], [9.083, 4.595, 22.827], [4.053, 6.243, 18.337], [5.482, 8.322, 20.396], [7.324, 6.776, 24.058], [2.098, 7.281, 18.28], [7.262, 1.263, 21.52], [5.572, 1.628, 23.504], [5.64, 10.237, 19.567], [9.044, 1.856, 19.765], [8.737, 9.814, 18.924], [9.031, 3.311, 15.744], [3.855, 1.165, 21.542], [3.815, 0.293, 23.337], [7.316, 0.292, 23.348], [5.571, 8.029, 23.923], [3.995, 1.546, 17.727], [3.822, 3.734, 21.179], [2.697, 9.062, 12.656], [2.035, 2.462, 14.731], [3.826, 9.215, 24.64], [7.579, 6.199, 20.368], [9.074, 1.625, 23.52], [1.942, 8.015, 20.231], [7.383, 4.756, 18.961], [3.639, 0.33, 19.495], [3.834, 5.587, 22.32], [5.328, 4.755, 18.994], [2.073, 1.629, 23.502], [0.85, 3.73, 17.016], [2.063, 7.122, 22.123], [7.142, 1.042, 19.144], [1.784, 9.981, 19.017], [3.738, 6.564, 20.379], [3.791, 1.3, 12.809], [2.069, 2.681, 21.695], [5.585, 4.601, 22.817], [0.124, 8.955, 20.554], [0.313, 0.291, 23.347], [5.565, 7.121, 22.118], [3.824, 6.774, 24.061], [10.231, 6.008, 16.455], [0.32, 9.211, 24.648], [3.59, 9.116, 20.653], [10.448, 0.295, 19.489], [7.314, 9.214, 24.648], [7.342, 3.757, 21.052], [2.084, 4.599, 22.818], [0.325, 6.77, 24.067], [9.437, 4.465, 18.813], [7.339, 5.585, 22.32], [0.328, 3.657, 21.317], [8.736, 1.728, 12.398], [7.678, 6.528, 13.592], [5.573, 9.694, 22.788], [3.829, 3.282, 18.845], [0.478, 6.313, 20.355], [0.597, 5.55, 18.468], [8.868, 7.971, 20.234], [5.584, 2.679, 21.732], [2.07, 8.024, 23.928], [7.575, 5.674, 17.001], [6.921, 0.334, 17.192], [0.342, 1.111, 21.465], [9.077, 7.118, 22.122], [9.068, 9.688, 22.802], [4.965, 0.155, 16.613], [2.425, 4.784, 18.894], [9.451, 2.798, 17.745], [7.053, 3.299, 16.002], [9.029, 0.223, 14.658], [4.794, 6.856, 16.302], [2.351, 2.06, 19.718], [5.686, 9.482, 14.885], [1.851, 1.594, 12.905], [3.862, 3.486, 15.044], [5.62, 7.401, 18.699], [3.227, 10.088, 15.348], [3.944, 9.466, 17.758], [6.256, 6.716, 15.096], [2.66, 4.914, 14.766], [5.88, 4.641, 14.957], [3.957, 4.22, 16.971], [5.203, 2.086, 15.424], [7.357, 2.893, 17.982], [8.138, 7.98, 16.119], [4.138, 9.322, 13.718], [2.053, 9.119, 17.168], [7.311, 8.836, 20.925], [0.37, 4.142, 15.222], [5.428, 2.201, 19.743]]}, "structure_after_r2SCAN": {"cell_angstrom": [10.5, 10.5, 30.0], "elements": "Si O Si O O O O Si Si Si O Si Si O O O O O Si O O O Si Si O O Si O O Si Si O Si O O O O O Si O O Si O O O O O Si Si O O O O Si Si O O O O O O Si Si O O O O Si O Si O O O Hf Hf O Hf Hf O Hf Hf O O O O O O O O O Hf Hf Hf O O O O O O O Hf Hf Hf Hf O O O O Hf O O O Hf O O Hf O O O O O Hf O O O O O Hf O O O O Hf O Hf Hf Hf Hf O O O O O Hf O Mg Mg O O O O Mg U O O O U O O O O O O U Mg O U O", "tags": "111110010000110110011101010101100001001110000101001011000001110010111011222111211211211111222111121211121212111112122212112122121112111112111221111111111111111111111111", "positions_angstrom": [[6.371, 6.873, 9.94], [0.155, 10.539, 12.516], [1.768, 4.306, 10.894], [1.473, 3.207, 11.964], [7.228, 0.378, 10.083], [4.228, 0.771, 6.298], [3.615, 0.023, 8.653], [10.512, 6.772, 10.447], [8.544, 1.323, 6.414], [1.654, 8.799, 6.919], [7.317, 7.693, 6.396], [6.32, 3.353, 6.45], [7.971, 5.847, 12.125], [7.341, 3.113, 10.256], [10.498, 6.438, 8.84], [3.335, 4.84, 10.893], [10.107, 1.453, 17.322], [3.289, 8.769, 6.749], [4.272, 9.977, 7.268], [6.765, 8.362, 10.455], [10.331, 5.195, 13.469], [8.054, 9.773, 12.342], [1.027, 1.058, 6.13], [5.922, 3.045, 9.466], [3.034, 5.487, 8.315], [4.912, 2.05, 10.289], [7.544, 6.204, 7.038], [5.098, 7.524, 13.412], [8.376, 9.32, 8.279], [5.039, 1.465, 11.796], [7.641, 2.89, 11.837], [3.107, 3.1, 7.424], [0.102, 6.146, 7.26], [7.594, 2.522, 5.866], [7.888, 10.376, 5.998], [8.093, 4.277, 12.486], [9.104, 5.886, 6.731], [1.35, 9.315, 8.46], [0.472, 9.904, 11.008], [9.786, 0.026, 10.123], [0.441, 8.305, 10.859], [2.081, 4.222, 7.96], [1.308, 1.248, 7.735], [0.946, 4.78, 6.952], [2.177, 1.953, 5.352], [6.624, 5.928, 11.224], [8.712, 1.345, 8.059], [6.899, 9.754, 11.206], [7.343, 9.203, 6.999], [6.665, 4.953, 6.458], [6.24, 2.332, 12.491], [1.139, 9.95, 5.871], [5.486, 10.338, 11.81], [4.043, 5.469, 9.584], [8.544, 0.18, 9.183], [5.803, 9.532, 7.39], [6.145, 2.661, 7.929], [0.892, 7.412, 6.61], [7.179, 6.339, 8.617], [0.189, 9.457, 16.33], [1.455, 3.732, 9.373], [8.914, 7.258, 16.634], [2.012, 0.276, 8.847], [4.918, 3.121, 5.614], [1.021, 5.73, 11.089], [10.025, 1.533, 5.77], [1.731, 0.325, 10.456], [9.064, 0.42, 12.964], [5.286, 4.494, 9.316], [3.613, 2.255, 6.124], [4.76, 6.919, 9.693], [9.076, 6.518, 11.155], [2.052, 10.216, 22.529], [9.058, 8.545, 23.66], [0.319, 6.108, 22.051], [9.374, 7.65, 18.127], [9.068, 3.203, 21.44], [9.088, 10.417, 16.438], [9.068, 5.119, 22.557], [4.055, 6.945, 18.136], [5.48, 8.903, 20.181], [7.309, 7.3, 23.787], [2.01, 7.818, 18.051], [7.233, 1.798, 21.244], [5.556, 2.152, 23.234], [5.59, 10.789, 19.31], [9.032, 2.38, 19.513], [8.7, 10.304, 18.674], [9.012, 3.666, 15.507], [3.837, 1.718, 21.275], [3.799, 0.817, 23.066], [7.3, 0.816, 23.078], [5.556, 8.553, 23.653], [4.005, 1.879, 17.549], [3.808, 4.298, 20.897], [2.624, 9.15, 12.599], [2.024, 2.675, 14.61], [3.811, 9.739, 24.37], [7.572, 6.698, 20.083], [9.059, 2.149, 23.25], [1.886, 8.55, 19.996], [7.345, 5.24, 18.687], [3.575, 0.848, 19.305], [3.819, 6.111, 22.05], [5.265, 5.301, 18.413], [2.058, 2.153, 23.232], [0.792, 4.164, 16.836], [2.047, 7.646, 21.853], [7.109, 1.585, 18.931], [1.748, 10.51, 18.786], [3.739, 7.099, 20.12], [3.752, 1.402, 12.73], [2.059, 3.226, 21.438], [5.569, 5.125, 22.547], [0.072, 9.458, 20.31], [0.298, 0.815, 23.077], [5.549, 7.645, 21.847], [3.808, 7.298, 23.79], [10.257, 6.452, 16.152], [0.304, 9.735, 24.378], [3.552, 9.634, 20.446], [10.414, 0.8, 19.269], [7.298, 9.738, 24.378], [7.315, 4.291, 20.767], [2.068, 5.123, 22.548], [0.309, 7.294, 23.796], [9.387, 5.002, 18.533], [7.324, 6.109, 22.049], [0.312, 4.186, 21.041], [8.786, 1.81, 12.162], [7.753, 6.655, 13.532], [5.557, 10.218, 22.518], [3.819, 3.779, 18.478], [0.505, 6.788, 20.078], [0.608, 6.048, 18.185], [8.818, 8.47, 19.953], [5.55, 3.222, 21.472], [2.055, 8.548, 23.658], [7.609, 6.181, 16.732], [6.902, 0.853, 16.945], [0.337, 1.643, 21.199], [9.061, 7.642, 21.852], [9.052, 10.212, 22.532], [4.955, 0.489, 16.466], [2.521, 5.361, 18.418], [9.436, 3.278, 17.543], [7.011, 3.361, 15.747], [8.927, 0.592, 14.521], [4.708, 7.167, 16.039], [2.35, 2.627, 19.447], [5.596, 9.662, 14.798], [1.787, 1.605, 12.889], [3.827, 3.682, 14.597], [5.727, 7.947, 18.51], [3.142, 10.37, 15.162], [3.914, 9.757, 17.571], [6.295, 6.942, 14.965], [2.596, 5.128, 14.358], [5.904, 4.915, 14.81], [3.814, 4.188, 16.464], [5.162, 2.286, 15.139], [7.346, 3.365, 17.739], [8.135, 8.432, 15.83], [4.059, 9.404, 13.669], [1.998, 9.602, 16.946], [7.312, 9.386, 20.695], [0.353, 4.484, 15.011], [5.433, 2.799, 19.468]]}, "run_times": ["melt and quench of 2 cells with the learned potential PET-MAD, 64 runs (168 atoms): 2,465 to 4,937 s each on 4 vCPUs (AMD EPYC, Intel Xeon).", "r²SCAN relaxation, 128 runs (168 atoms): 427 to 2,432 s each on 16 vCPUs (AMD EPYC, Intel Xeon).", "HSE06 single point, 4 runs (168 atoms): 837 to 1,033 s each on 16 vCPUs (AMD EPYC)."]}